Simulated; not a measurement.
{"formula": "Cu2HgI3Br", "space_group": "Cm", "property": "relaxed structure and formation energy", "method": {"name": "r²SCAN+rVV10", "program": "dft"}, "notes": ["A learned potential took the relaxation's first steps, and DFT finished it. No distortion of lower symmetry was looked for, except any that an order of spins or orbitals brings, so the crystal may be unstable against one.", "The values with spin–orbit coupling rest on a further run, with no atom moved. All the others leave it out.", "The hull is built from a list of measured and predicted phases of these elements, in the same method. Most of those were relaxed by a learned potential and then loosely by DFT, which in a few left the potential's cell as it was.", "In our tests the cohesive energies of 22 transition metals missed by 0.4 eV per atom on average, and a compound carries its elements' errors in proportion.", "A label such as I1 counts that element's sites, in the structure's order.", "Our list of phases has no other structure of this formula, so none was compared.", "r²SCAN binds monovalent Cu in halides too weakly against divalent Cu and the metal, by 0.3 to 0.5 eV for each Cu atom in our tests against measurement. So it makes the real CuCl, CuBr and CuI unstable, and halides with less Cu too stable.", "r²SCAN+rVV10 puts Cu's and Ag's filled d levels too high, so such a compound's gap is typically 1 to 2 eV too narrow, and can close."], "caution": "Some of these results are doubtful; see the notes after them.", "structure": {"cell": {"a": 8.399, "b": 8.388, "c": 6.186, "beta": 92.44}, "sites": [["Cu", "4b", 0, 0.2415, 0], ["Hg", "2a", 0.2629, 0, 0.4964], ["I", "2a", 0.523, 0, 0.231], ["I", "4b", 0.2414, 0.2718, 0.7568], ["Br", "2a", 0.9941, 0, 0.2233]], "relaxed_in": "r²SCAN+rVV10", "before_relaxation": {"source": "a calculated one from the Open Quantum Materials Database", "space_group": "Cm", "cell": {"a": 8.602, "b": 8.505, "c": 6.318, "beta": 91.58}, "sites": [["Cu", "4b", 0, 0.2449, 0], ["Hg", "2a", 0.2485, 0, 0.4929], ["I", "2a", 0.5148, 0, 0.2328], ["I", "4b", 0.2449, 0.2681, 0.7657], ["Br", "2a", 0.9926, 0, 0.2163]]}}, "values": {"formation_energy_eV_per_atom": -0.281, "energy_above_hull_meV_per_atom": 22, "cohesive_energy_eV_per_atom": 2.4, "band_gap_eV": 0.58, "gap_is_direct": false, "least_direct_gap_eV": 0.61, "density_g_per_cm3": 6.01, "volume_Å3_per_atom": 31.1, "magnetic_order": "none", "formation_energy_with_spin_orbit_eV_per_atom": -0.273, "band_gap_with_spin_orbit_eV": 0.5, "least_direct_gap_with_spin_orbit_eV": 0.51, "dimensions_of_bonding": 3, "is_polar": true, "nearest_neighbours_Å": {"Cu–Br": 2.45, "Cu–I": 2.59, "Hg–Br": 2.76}, "neighbours": {"Cu": "1 Br at 2.45 Å and 3 I (2 at 2.59 and 1 at 2.60 Å) [CuBrI₃ tetrahedron, angles 101 to 116°]", "Hg": "1 Br at 2.76 Å and 3 I (1 at 2.79 and 2 at 2.80 Å) [HgBrI₃ tetrahedron, angles 106 to 114°]", "I1": "2 Cu at 2.60 Å and 1 Hg at 2.79 Å", "I2": "2 Cu at 2.59 Å and 1 Hg at 2.80 Å", "Br": "2 Cu at 2.45 Å (111° apart) and 1 Hg at 2.76 Å"}, "lowest_mixture_of_other_formulas": [{"formula": "Cu4I5", "space_group": "I-4", "share_of_atoms": 0.529, "formation_energy_eV_per_atom": -0.215, "structure_is_from": "OQMD"}, {"formula": "HgI2", "space_group": "Cmc2_1", "share_of_atoms": 0.202, "formation_energy_eV_per_atom": -0.332, "structure_is_from": "the Materials Project"}, {"formula": "HgBr", "space_group": "I4/mmm", "share_of_atoms": 0.151, "formation_energy_eV_per_atom": -0.492, "structure_is_from": "the Materials Project"}, {"formula": "Cu3Br4", "space_group": "P-43m", "share_of_atoms": 0.118, "formation_energy_eV_per_atom": -0.405, "structure_is_from": "OQMD"}], "energy_above_that_mixture_meV_per_atom": 22}, "notes_on_the_results": {"notes": ["With a gap as narrow as this crystal's, r²SCAN+rVV10 can put the wrong valley lowest, as it does in Ge.", "Through its 3 I and 1 Br, Cu shares corners with 4 Cu (Cu–Br/I–Cu 108 to 113°) and 4 Hg. Through its 3 I and 1 Br, Hg shares corners with 8 Cu.", "The formation energy is relative to fcc Cu, solid Hg, solid I₂ and solid Br₂.", "No lower state came from starting with parallel or opposed spins.", "The band gap is indirect, from Γ to the zone-boundary point k = (1, 0, −0.5). The least direct gap lies at Γ. Here k is in the reciprocal axes of the conventional cell.", "Spin–orbit coupling changes the gap by at most a third, and on average narrows the direct gaps by under a third of the least one, so the bands are taken not to be inverted by it."], "on_the_method": {"known_error": "On compounds with a large volume per atom in our tests, it missed measured formation enthalpies by 0.06 eV per atom and volumes by 1.7% on average. Its competing phases and elements may have used any of our builds. Put on one zero, their energies agreed within 0.13 meV per atom in nine of ten, but about one magnetic run in fifty ended in another state."}}, "run_times": {"relaxation_and_ground_state": ["The learned potential PET-MAD, first guess at the structure, which DFT may not use (7 atoms): 9 s on 4 vCPUs (AMD EPYC).", "r²SCAN+rVV10 single point, 6 runs (7 atoms): from 8 s (54 k-points, light settings) to 29 s (192 k-points) on 4 vCPUs (Intel Xeon), summing to 2.0 min.", "r²SCAN+rVV10 relaxation (7 atoms, 96 k-points, 6 steps): 17 s on 16 vCPUs (Intel Xeon).", "r²SCAN+rVV10 single point with band energies (7 atoms, 108 k-points, bands at 172 k-points): 19 s on 16 vCPUs (Intel Xeon).", "r²SCAN+rVV10 single point with band energies (7 atoms, 108 k-points, bands at 20 k-points): 23 s on 4 vCPUs (Intel Xeon).", "r²SCAN+rVV10+SOC single point with band energies, 2 runs (7 atoms, 54 k-points): 19 s (with a search for the band edges over many further k-points) and 20 s (bands at 11 k-points) on 16 vCPUs (Intel Xeon).", "Together these used 30 vCPU-minutes."]}}